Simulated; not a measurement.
{"formula": "Mg3Rh5Si2", "space_group": "P4/mbm", "property": "plasma frequency and Fermi velocity", "method": {"name": "r²SCAN", "program": "The DFT code and BoltzTraP2 26.3.1", "known_error": "In our tests on 28 metals, its plasma frequencies missed the measured ones by 13% in the median and were mostly too high, most of all in the magnets Fe and FeSn, at 1.7 and 2.6 times the measured."}, "notes": ["BoltzTraP2 interpolated the bands from 3190 irreducible k-points. The sums over the Fermi surface are at 300 K, without spin–orbit coupling. The plasma frequency is Drude's, unscreened. All electrons are taken to have one mean free path λ, which isn't calculated. Correlations that make electrons heavier are left out."], "values": {"plasma_frequency_eV": 3.13, "rms_fermi_velocity_1e5_m_per_s": 4.17, "resistivity_times_mean_free_path_1e-16_ohm_m2": 23.7, "lowest_plasma_frequency_eV": 2.48, "highest_plasma_frequency_eV": 4.13, "resistivity_times_mean_free_path_along_best_axis_1e-16_ohm_m2": 13.7, "resistivity_times_mean_free_path_along_worst_axis_1e-16_ohm_m2": 37.6}, "structure": {"cell": {"a": 9.646, "c": 3.192}, "sites": [["Mg", "2a", 0, 0, 0], ["Mg", "4g", 0.1717, 0.6717, 0], ["Rh", "2c", 0, 0.5, 0.5], ["Rh", "8j", 0.0719, 0.2081, 0.5], ["Si", "4g", 0.37, 0.87, 0]], "relaxed_in": "r²SCAN", "starting_structure": "a calculated one from the Alexandria database"}, "ground_state": {"method": "r²SCAN", "program": "dft", "energy_above_hull_meV_per_atom": 54, "magnetic_order": "none"}, "notes_on_the_results": {"notes": ["The plasma frequency is 2.48 eV in the ab plane and 4.13 along c, with a root mean square of 3.13. On their own k-mesh, these sums have 0.32 states per eV and atom at the Fermi level.", "The resistivity times λ is 37.6 × 10⁻¹⁶ Ω m² in the ab plane and 13.7 along c, with a harmonic mean of 23.7."]}, "run_times": {"this_property": ["r²SCAN single point with band energies, 16 runs (20 atoms, 144 k-points): from 16 s (bands at 42 k-points) to 99 s (bands at 638 k-points) on 16 vCPUs, summing to 14 min.", "BoltzTraP2, band interpolation and Boltzmann transport, 5 runs (20 atoms): from 3 s (13 bands, 42 irreducible k-points) to 15 s (14 bands, 1,252 irreducible k-points) on 4 vCPUs (AMD EPYC), summing to 30 s.", "BoltzTraP2, band interpolation and Boltzmann transport (20 atoms, 14 bands, 3,190 irreducible k-points): 54 s on 32 vCPUs (AMD EPYC).", "Together these used 4.3 vCPU-hours."]}}